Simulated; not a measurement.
{"formula": "PS3F", "space_group": "Pc", "property": "relaxed structure and formation energy", "method": {"name": "r²SCAN+rVV10", "program": "dft", "known_error": "On crystals of molecules or chains in our tests, it missed measured formation enthalpies by 0.07 eV per atom and volumes by 3% on average. Its competing phases and elements may have used any of our builds. Put on one zero, their energies agreed within 0.13 meV per atom in nine of ten, but about one magnetic run in fifty ended in another state."}, "notes": ["The hull is built from a list of measured and predicted phases of these elements, in the same method. Most of those were relaxed by a learned potential and then loosely by DFT, which in a few left the potential's cell as it was.", "A label such as S1 counts that element's sites, in the structure's order.", "Our list of phases has no other structure of this formula, so none was compared.", "The gap in r²SCAN+rVV10 is typically 20 to 30% too narrow, by our tests."], "caution": "Some of these results are doubtful; see the notes after them.", "structure": {"cell": {"a": 6.504, "b": 6.433, "c": 6.952, "beta": 129.59}, "sites": [["P", "2a", 0, 0.1981, 0], ["S", "2a", -0.0834, 0.1189, 0.5126], ["S", "2a", 0.2225, 0.2119, 0.872], ["S", "2a", 0.6892, 0.3665, 0.829], ["F", "2a", 0.2371, 0.2566, 0.2774]], "relaxed_in": "r²SCAN+rVV10", "before_relaxation": {"source": "a calculated one from the Alexandria database", "space_group": "Pc", "cell": {"a": 7.06, "b": 6.31, "c": 8.069, "beta": 123.14}, "sites": [["P", "2a", 0, 0.1249, 0], ["S", "2a", 0.037, 0.1887, 0.6195], ["S", "2a", 0.2438, 0.165, 0.9185], ["S", "2a", 0.6941, 0.1949, 0.8028], ["F", "2a", 0.1265, 0.2662, 0.1966]]}}, "values": {"formation_energy_eV_per_atom": -0.735, "energy_above_hull_meV_per_atom": 79, "cohesive_energy_eV_per_atom": 3.47, "band_gap_eV": 2.32, "gap_is_direct": false, "least_direct_gap_eV": 2.41, "density_g_per_cm3": 2.17, "volume_Å3_per_atom": 22.42, "magnetic_order": "none", "dimensions_of_bonding": 1, "is_polar": true, "nearest_neighbours_Å": {"P–F": 1.57, "P–S": 1.9, "S–S": 2.06}, "neighbours": {"P": "1 F at 1.57 Å and 3 S (1 at 1.90 and 2 at 2.13 Å)", "S1": "1 S at 2.06 Å and 1 P at 2.13 Å (S–S–P 105°)", "S2": "1 S at 2.06 Å and 1 P at 2.13 Å (S–S–P 96°)", "S3": "1 P at 1.90 Å", "F": "1 P at 1.57 Å"}, "lowest_mixture_of_other_formulas": [{"formula": "P2S7", "space_group": "P-1", "share_of_atoms": 0.6, "formation_energy_eV_per_atom": -0.174, "structure_is_from": "the Materials Project"}, {"formula": "PSF3", "space_group": "P2_1/c", "share_of_atoms": 0.333, "formation_energy_eV_per_atom": -2.13, "structure_is_by_analogy": true}, {"formula": "S", "share_of_atoms": 0.067}], "energy_above_that_mixture_meV_per_atom": 79}, "notes_on_the_results": {"notes": ["DFT reaches this structure both by itself and after a learned potential has taken the relaxation's first steps. No distortion of lower symmetry was looked for, except any that an order of spins or orbitals brings, so the crystal may be unstable against one.", "The crystal's relaxation moved far from the starting structure.", "The strongest bonds, judged by their lengths, form chains, and the shortest contact between those is S–F at 3.08 Å.", "The formation energy is relative to black P (measured enthalpies usually start from red P or else from white P, which lies higher), orthorhombic S₈ and F₂ molecules.", "No moments survive from a start with parallel spins.", "The band gap is indirect, from a point near k = (0.06, 0, −0.51) to the zone-boundary point k = (0.5, 0, 0). The least direct gap lies at a point near k = (0.08, 0, −0.55). Here k is in the reciprocal axes of the conventional cell."]}, "run_times": {"relaxation_and_ground_state": ["The learned potential PET-MAD, first guess at the structure, which DFT may not use (10 atoms): 10 s on 4 vCPUs (AMD EPYC).", "r²SCAN+rVV10 single point, 2 runs (10 atoms, 36 k-points, spin-polarised): 11 to 13 s each on 4 vCPUs (AMD EPYC).", "r²SCAN+rVV10 relaxation, 3 runs (10 atoms): from 4 s (48 k-points, 2 steps) to 14 s (36 k-points, 16 steps) on 16 vCPUs (AMD EPYC), summing to 27 s.", "r²SCAN+rVV10 relaxation, 2 runs (10 atoms, 24 k-points): 17 s (14 steps) and 18 s (9 steps) on 4 vCPUs (AMD EPYC).", "r²SCAN+rVV10 single point with band energies, 2 runs (10 atoms, 48 k-points): 5 s (bands at 54 k-points) and 10 s (bands at 114 k-points) on 16 vCPUs (AMD EPYC).", "r²SCAN+rVV10 single point with band energies (10 atoms, 48 k-points, bands at 40 k-points): 10 s on 4 vCPUs (AMD EPYC).", "Together these used 16 vCPU-minutes."]}}